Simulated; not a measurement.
{"formula": "K2B6H6", "space_group": "Fm-3m", "property": "lattice thermal conductivity", "of": {"temperature_K": 600}, "method": {"name": "the phonons' Boltzmann equation with three-phonon, four-phonon and isotope scattering, and wave-like tunnelling between branches, on forces from r²SCAN", "program": "The DFT code, phono3py 4.13 and FourPhonon 1.3, with our own scripts for the force constants", "known_error": "In our tests near 300 K, some in PBEsol, crystals that were too anharmonic for this method or had imaginary modes came out at 0.3 to 4 times the measured value."}, "notes": ["Wavevectors q are in the reciprocal axes of the conventional cell.", "The remaining notes are on the crystal's structure and ground state.", "The gap in r²SCAN is typically 20 to 30% too narrow, by our tests."], "caution": "Some of these results are doubtful; see the notes after them.", "structure": {"cell": {"a": 8.782}, "sites": [["K", "8c", 0.25, 0.25, 0.25], ["B", "24e", 0.1387, 0, 0], ["H", "24e", 0.2755, 0, 0]], "relaxed_in": "r²SCAN", "starting_structure": "a measured one from the Crystallography Open Database"}, "values": {"conductivity_W_per_m_K": null}, "ground_state": {"method": "r²SCAN", "program": "dft", "energy_above_hull_meV_per_atom": 33, "magnetic_order": "none"}, "notes_on_the_results": {"notes": ["The conductivity isn't settled, since the calculation gives its phonons a mean width of 36.9% of their frequencies, counting none as over 100%, which is too wide for the method, whose limit is 8%. That width may be the method's error, since the crystal has stiff bonds, with phonons up to 2579 cm⁻¹, and where such bonds swing, as in a molecular ion, this method can overstate four-phonon scattering. Without four-phonon scattering, whose calculated rates are unsure once they are so high, the mean width would be 0.9%. The fitted force constants give no imaginary phonon.", "The solution itself came to 2.22 W/(m K), as a mean over directions. That and the figures below may be far off, and count as no values. In our tests, crystals that were too anharmonic mostly came out at 0.4 to 0.9 times their measured conductivities, but CuI at 4 times. The force constants were fitted to the forces in 44 randomly displaced supercells, with Born charges found by perturbation theory with r²SCAN.", "The heat capacity is 2.45 MJ/(m³ K). In displacements as large as classical thermal motion's, the cubic forces are 25% of the harmonic ones. The strongest bonds set that figure, which says little of a loosely held atom. Over all the modes, most of which carry little heat, the phonons' widths are on average 36.9% of their frequencies, and would be 0.9% without four-phonon scattering. Four-phonon collisions make 41% of the scattering of those that carry the heat.", "Half of the heat is carried by phonons below 55 cm⁻¹, and nine tenths below 86, in a spectrum that reaches 2579 and whose widest gap runs from 1082 to 2531. Half is carried by free paths of over 6.7 nm, in modes that hold 1.0% of the heat capacity. Half is carried by phonons that are faster than 2.4 km/s, and half by those that live longer than 2.5 ps. These medians follow whichever modes still carry the heat, so more scattering can raise them.", "By frequency, in steps of 20 cm⁻¹ from zero, the shares of the heat are 8, 25, 22, 33, 7 and 3%, with 3% above 120. By branch, counted from the lowest at each wavevector, the first 6 carry 31, 30, 33, 0, 2 and 1%, and the other 36 together 3%.", "These are the 8 modes with the largest shares of the heat on this mesh of 729 wavevectors, each with its number of equivalent wavevectors, its frequency, speed and lifetime, and their joint share: branch 3 at q = (1/3, 1/9, 1/9), ×24, 61 cm⁻¹, 4.1 km/s, 2.8 ps, 6.5%; branch 3 at q = (1/9, 1/9, 1/9), ×8, 34 cm⁻¹, 4.5 km/s, 4.2 ps, 5.7%; branch 3 at q = (2/9, 0, 0), ×6, 36 cm⁻¹, 4.3 km/s, 5.9 ps, 5.0%; branch 3 at q = (2/9, 2/9, 0), ×12, 52 cm⁻¹, 4.1 km/s, 3.3 ps, 4.2%; branch 1 at q = (1/9, 1/9, 1/9), ×8, 17 cm⁻¹, 2.3 km/s, 12 ps, 4.1%; branch 2 at q = (1/9, 1/9, 1/9), ×8, 17 cm⁻¹, 2.3 km/s, 12 ps, 4.1%; branch 1 at q = (1/3, 1/9, 1/9), ×24, 35 cm⁻¹, 2.6 km/s, 3.2 ps, 3.1%; branch 1 at q = (2/9, 2/9, 0), ×12, 27 cm⁻¹, 2.2 km/s, 8.0 ps, 3.0%. The modes nearest Γ also stand for the longer waves that the mesh misses, so their shares, and those of the lowest frequencies, depend on the mesh. The four-phonon rates are sampled at random, so the lifetime and share of a mode that is scattered mostly that way can be far off.", "It would be 82% higher without four-phonon scattering, the same with one isotope of each element, and the same by relaxation times, which treat every collision as resisting the flow. The rise without four-phonon scattering is more than those collisions' share suggests, partly since it rests on modes with little other scattering, which are sampled coarsely. Tunnelling between modes gives 67% of it, or 1.5 W/(m K), which is left out of the shares of the heat above. Our own correction for the longest sound waves, which phono3py's mesh samples poorly, gives 4% of the conductivity. In grains of 100 nm, whose walls scatter every phonon, it is 2.15 W/(m K), or 97% as much. That includes 1.5 W/(m K) of tunnelling, which was calculated again with the walls' scattering added to the modes' widths. Of the heat in those grains, tunnelling aside, half is carried below 57 cm⁻¹ and nine tenths below 87, and the lowest three branches carry 93%. Tunnelling isn't calculated again for the mean values without four-phonon scattering and with one isotope of each element, but is held at 1.5 W/(m K).", "By the fitted force constants, the lowest optical mode at Γ is 95 cm⁻¹, with 73% of its kinetic energy on B and 27% on H; and the lowest mode of the waves that double the cell, at L, is 54 cm⁻¹, moving the atoms mostly across the wavevector, with 53% of its kinetic energy on K and 43% on B. A mode can be low because its atoms are heavy, so these shares needn't show which atom is held most loosely.", "At 600 K its phonons are strongly damped. Heat then also shifts their frequencies, which is left out, and can change the value by a third or more. The widths and the four-phonon share may be too high, and the conductivity too low, since the crystal has stiff bonds, with phonons up to 2579 cm⁻¹, and where such bonds swing, as in a molecular ion, this method can overstate four-phonon scattering. Hydrogen's zero-point motion is large, and its effect on the force constants is left out. In our test, r²SCAN gave LiH 1.5 times its measured conductivity, and NaH 3 times a pressed pellet's.", "A separate calculation of its harmonic spectrum, by frozen waves, found no imaginary mode at its own wavevectors."]}, "run_times": {"this_property": ["Drawing of randomly displaced supercells: 2 s on 4 vCPUs (AMD EPYC).", "r²SCAN single point, 40 runs: from 4 s (56 atoms, 9 k-points) to 19 s (70 atoms, 3×3×3 k-mesh) on 16 vCPUs (AMD EPYC), summing to 5.3 min.", "r²SCAN single point, 8 runs (42 atoms, 12 k-points): 8 to 13 s each on 4 vCPUs (AMD EPYC), summing to 83 s.", "r²SCAN DFPT permittivity and Born charges with their ground state (14 atoms, 4×4×4 k-mesh, further k-points of its own for the field's response): 12 s on 4 vCPUs (AMD EPYC).", "phono3py and FourPhonon, phonon Boltzmann transport with three-phonon scattering and randomly sampled four-phonon processes, after a fit of force constants to given forces (14 atoms, 729 three-phonon q-points): 81 s on 16 vCPUs (Intel Xeon).", "Together these used 1.9 vCPU-hours."]}}